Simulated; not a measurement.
{"formula": "C3H2N6O2", "space_group": "P2_12_12_1", "property": "Bader charges", "method": {"name": "r²SCAN+rVV10, with Bader's analysis of the density", "program": "our DFT code", "known_error": "In our tests on over 100 crystals, our DFT code's and VASP's mean charges of an element differed by 0.01 e in the median, and by about 0.3 e at most, in perchlorates, where our DFT code's match a calculation with all the electrons."}, "notes": ["Sites are numbered by element in the order of the structure's list, and are given only where an element's atoms differ by 0.05 e or more.", "A Bader charge is not an oxidation state: in a salt it's usually smaller, and in an alloy it also counts how the atoms share the space.", "Our own script averages the atoms' charges, and gives any maximum of the density on a bond between two like atoms of a non-metal or metalloid to those atoms.", "The remaining notes are on the crystal's structure and ground state.", "In a crystal of molecules, the gap in r²SCAN+rVV10 was typically 35 to 45% narrower than by G₀W₀ in our tests."], "values": {"mean_charges_e": {"C": 0.97, "H": 0.19, "O": -0.46, "N": -0.4}, "charges_of_unlike_sites_e": {"C1": 1.02, "C2": 0.42, "C3": 1.47, "N1": -0.01, "N2": -0.57, "N3": 0.39, "N4": -1.26, "N5": -0.6, "N6": -0.31}, "mean_basin_volumes_Å3": {"C": 7.3, "H": 5.0, "O": 15.9, "N": 12.7}}, "structure": {"cell": {"a": 5.36, "b": 6.027, "c": 17.324}, "sites": [["C", "4a", 0.045, 0.0244, 0.4607], ["C", "4a", 0.2202, 0.052, 0.9282], ["C", "4a", 0.2334, 0.0541, 0.2338], ["H", "4a", 0.0617, 0.9788, 0.9586], ["H", "4a", 0.2093, 0.2331, 0.9317], ["O", "4a", 0.0791, 0.4479, 0.3469], ["O", "4a", 0.2338, 0.1324, 0.1056], ["N", "4a", 0.008, 0.8697, 0.8207], ["N", "4a", 0.0496, 0.8442, 0.7471], ["N", "4a", 0.1211, 0.0429, 0.1584], ["N", "4a", 0.1437, 0.578, 0.0137], ["N", "4a", 0.1316, 0.9627, 0.2954], ["N", "4a", 0.2007, 0.9857, 0.8476]], "relaxed_in": "r²SCAN+rVV10", "starting_structure": "a measured one from the Crystallography Open Database"}, "ground_state": {"method": "r²SCAN+rVV10", "program": "our DFT code", "energy_above_hull_meV_per_atom": 635, "magnetic_order": "none"}, "run_times": {"this_property": ["Our DFT code, r²SCAN+rVV10 single point with Bader charges (52 atoms, 72 k-points): 45 s on 16 vCPUs (Intel Xeon)."]}}